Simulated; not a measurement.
{"formula": "BaTiO3", "space_group": "P4mm", "property": "relaxed structure and ground state", "method": {"name": "RPBE", "program": "dft", "in_general": "The crystal is relaxed with density functional theory in a plane-wave PAW code, using RPBE, a GGA functional, with spin. DFT starts from a learned potential's guess (PET-MAD or PET-OMat) where that lies near the starting structure, and from the starting structure too where the guess goes far. A few collinear magnetic orders are tried wherever a moment survives, and the relaxation keeps the starting symmetry unless such an order lowers it. All this is at 0 K, for perfectly ordered crystals, without zero-point energy, spin–orbit coupling, a Hubbard U or long-range dispersion forces."}, "values": {"volume_Å3_per_atom": 14.13, "density_g_per_cm3": 5.48, "formation_energy_eV_per_atom": -2.909, "band_gap_eV": 1.86, "least_direct_gap_eV": 2.53, "magnetic_order": "none"}, "structure": {"cell": {"a": 3.986, "c": 4.447}, "sites": [["Ba", "1a", 0, 0, 0], ["Ti", "1b", 0.5, 0.5, 0.4907], ["O", "1b", 0.5, 0.5, 0.0882], ["O", "2c", 0.5, 0, 0.5557]], "relaxed_in": "RPBE", "starting_structure": "a measured one from the Crystallography Open Database", "before_relaxation": {"space_group": "P4mm", "cell": {"a": 3.99, "c": 4.023}, "sites": [["Ba", "1a", 0, 0, 0], ["Ti", "1b", 0.5, 0.5, 0.478], ["O", "1b", 0.5, 0.5, 0.021], ["O", "2c", 0.5, 0, 0.512]]}}, "measured": ["Measured at 298 K: a = 3.990 Å and c = 4.023 Å (Aimi et al., Journal of the Ceramic Society of Japan, 2020; COD 1559964). The relaxed volume is 10.3% larger. In the measured cell, the relaxed fractional coordinates put every atom within 0.14 Å of its measured place."], "notes_on_the_results": {"notes": ["Relaxed BaTiO₃: space group P4mm, 5 atoms in the primitive cell, 14.13 Å³ per atom, 5.48 g/cm³", "Neighbours: Ba has 12 O (4 at 2.81, 4 at 2.85 and 4 at 3.17 Å) [BaO₁₂ cuboctahedron]. Ti has 5 O (1 at 1.79 and 4 at 2.01 Å) [TiO₅ square pyramid; 1 more O at 2.66 Å]. O1 has 1 Ti at 1.79 Å and 4 Ba at 2.85 Å. O2 has 2 Ti at 2.01 Å (164° apart) and 4 Ba (2 at 2.81 and 2 at 3.17 Å). The shortest Ba–Ti distance is 3.56 Å, Ba–Ba 3.99 Å and Ti–Ti 3.99 Å.", "Formation energy: −2.909 eV per atom, from bcc Ba (space group Im-3m), hcp Ti (space group P6_3/mmc) and O₂ molecules.", "Magnetism: no moments survive from a start with parallel spins.", "Band gap (RPBE): 1.86 eV, indirect, from A to Γ. The least direct gap is 2.53 eV, at Γ."]}, "run_times": {"this_calculation": ["RPBE single point, 2 runs (5 atoms): 2 s (588 k-points) and 3 s (128 k-points, spin-polarised) on 4 vCPUs (AMD EPYC).", "RPBE relaxation, 2 runs (5 atoms, 128 k-points): 2 s (2 steps) and 11 s (14 steps) on 4 vCPUs (AMD EPYC).", "RPBE single point with band energies, 4 runs (5 atoms, 128 k-points): from 1 s (bands at 5 k-points) to 3 s (bands at 99 k-points) on 4 vCPUs (AMD EPYC), summing to 8 s.", "Together these used 1.7 vCPU-minutes."]}}